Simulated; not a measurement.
{"material": "P6₃/mmc Tm(10-10) on Cmcm ZrSi₂(021)", "family": "joints between two conductors", "design": {"substrate": "ZrSi2", "film": "Tm", "fit": 1}, "method": "One abrupt interface between two stoichiometric slabs in vacuum, at 0 K, with the film strained to the substrate. Indices are on the axes of each space group's standard setting. Each crystal was relaxed beforehand in r²SCAN+rVV10 in VASP. The learned potential PET-MAD ranked its faces and endings, and with D3 chose the arrangement, and but for magnetic metals and some other magnets set the film's thinning and inner displacements and each slab's far face, which DFT holds as they are. r²SCAN+rVV10 in our DFT code (PAW, 480 eV, dipole correction) relaxed up to 6 Å on each side of the interface, and the same atoms of each slab alone, for up to three pairs of endings. The values are those of the pair with the highest work of separation less the cost of its two cuts, which is the potential's less what the bare slabs gain in DFT.", "check_against_measurements": {"summary": "The works were compared with published values for 30 pairs. The 6 pairs of solid elements, whose values rest on estimated surface energies, were 0.27 J/m² off (root mean square), but the 24 of a metal on a carbide, nitride or boride, mostly measured as liquid drops and then raised by 28% (the median by which the solid metals' calculated surface energies exceed their liquids' measured surface tensions), were 1.3 J/m² too high on average, and their differences hardly beat predicting none (1.15 against 1.26 J/m²). The work functions of 41 faces, nearly all of elements, were 0.31 eV off, and 0.11 eV too low on average. Works between other compounds, and the distance, are unchecked. About a fifth of the library was added after this comparison: most of its magnets, ordered alloys and semimetals, every crystal of over 24 atoms, and those with Pr, Nd or a noble gas.", "properties": {"work of separation": {"bar": "missed, with an error in a change of 1.18 J/m², against a bar of 0.45 and 1.44 for predicting no change", "least_change_taken_as_resolved": "1.45 J/m²"}, "contact potential": {"bar": "missed, with an error in a change of 0.41 eV, against a bar of 0.30 and 0.82 for predicting no change", "least_change_taken_as_resolved": "0.45 eV"}}}, "known_limit": "Where our DFT code holds a lanthanide's 4f shell in the core, it uses pslibrary's PAW files with an added f projector. That projector was set by agreement with VASP, so a repeat in VASP isn't wholly independent.", "warnings": ["The 4f electrons of Tm are held in the core, as for a trivalent atom, by pslibrary's PAW files with an added f projector that was set by agreement with VASP.", "Nothing tests how far the two crystals would react in time, or whether this interface could be grown. Other faces, endings or oxygen contents can give very different values."], "substrate": {"formula": "ZrSi2", "space_group": "Cmcm", "lattice_lengths_A": [3.682, 14.811, 3.664], "face": "(021)", "cells_in_the_ending": 1, "outer_planes_before_relaxing": "Si, Si at 0.3 Å, Zr₂ at 1.2 Å, Si at 2.0 Å", "on_the_relaxed_bare_face": "each element's outermost atom lies at a depth of 0.0 Å for Si and 1.1 Å for Zr", "bare_work_function_eV": 4.9}, "film": {"formula": "Tm", "space_group": "P6_3/mmc", "lattice_lengths_A": [3.548, 3.548, 5.491], "face": "(10-10)", "cells_in_the_ending": 1, "outer_planes_before_relaxing": "Tm, Tm at 1.0 Å", "note": "The lattice lengths are the unstrained crystal's, and the bare levels the strained film's.", "bare_work_function_eV": 3.59}, "fit": "3 cells of Tm(10-10) on 2 of ZrSi₂(021), with [1-210] along [100], in 60.8 Å² and 72 atoms; the film is strained by +3.8% and +0.3% in the plane and −1.5% along its normal", "values": {"work_of_separation_J_per_m2": 3.42, "shortest_distance_across_A": 2.76, "contact_potential_eV": -1.31}, "standard_errors": {}, "definitions": {"work_of_separation_J_per_m2": "The energy to part the interface into two relaxed slabs, with the film still strained.", "shortest_distance_across_A": "The shortest distance between an atom of the substrate and one of the film.", "contact_potential_eV": "The film's work function less the substrate's, on the bare faces that join."}, "search": ["the learned potential PET-MAD, with D3's dispersion, relaxed 32 placings, and has a work of separation of 3.44 J/m² for this one", "ZrSi₂ ends, before relaxing and in one cell of its face, in Si, Si at 0.3 Å, Zr₂ at 1.2 Å, Si at 2.0 Å", "Tm ends, before relaxing and in one cell of its face, in Tm, Tm at 1.0 Å", "the potential has no spin, and was given Y in place of Tm"], "other_endings": [], "bonding": "shortest distance across 2.76 Å (Tm–Si, the film's atom first); contacts within 1.17 times their covalent radii and 0.7 Å of both atoms' shortest: Tm–Si 24.7 per nm² at 2.76–3.30 Å, Tm–Zr 8.2 per nm² at 3.31–3.45 Å", "structure": {"cell_A": [[3.682, 0.0, 0.0], [0.0, 16.525, 0.0], [0.0, 0.0, 38.4]], "symbols": "Si Si Zr Zr Si Si Si Si Zr Zr Si Si Si Si Zr Zr Si Si Si Si Zr Zr Si Si Si Si Zr Zr Si Si Si Si Zr Zr Si Si Si Si Zr Zr Si Si Si Si Zr Zr Si Si Tm Tm Tm Tm Tm Tm Tm Tm Tm Tm Tm Tm Tm Tm Tm Tm Tm Tm Tm Tm Tm Tm Tm Tm", "substrate_atoms": 48, "positions_from_the_learned_potential_A": [[1.84, 4.93, 7.25], [1.84, 1.08, 7.73], [0.0, 6.7, 8.33], [3.68, 3.14, 8.49], [0.0, 0.39, 9.19], [1.84, 5.12, 9.58], [1.84, 2.92, 10.5], [0.0, 7.77, 10.93], [0.0, 5.05, 11.59], [3.68, 1.44, 11.85], [1.84, 6.97, 12.52], [1.84, 3.53, 12.87], [1.84, 1.34, 13.83], [3.68, 6.16, 14.17], [3.68, 3.42, 14.85], [1.84, 8.09, 15.11], [1.84, 5.36, 15.74], [1.84, 1.95, 16.2], [0.0, 8.05, 17.13], [3.68, 4.53, 17.47], [3.68, 1.74, 18.24], [1.84, 6.49, 18.22], [1.84, 3.71, 18.94], [1.84, 16.47, 19.52], [0.0, 13.19, 7.25], [0.0, 9.34, 7.73], [1.84, 14.96, 8.33], [1.84, 11.4, 8.49], [1.84, 8.65, 9.19], [0.0, 13.38, 9.58], [3.68, 11.18, 10.5], [1.84, 16.03, 10.93], [1.84, 13.32, 11.59], [1.84, 9.7, 11.85], [0.0, 15.24, 12.52], [0.0, 11.8, 12.87], [3.68, 9.6, 13.83], [1.84, 14.42, 14.17], [1.84, 11.69, 14.85], [3.68, 16.36, 15.11], [0.0, 13.63, 15.74], [3.68, 10.21, 16.19], [1.84, 16.31, 17.13], [1.84, 12.81, 17.45], [1.84, 10.01, 18.2], [0.0, 14.75, 18.23], [3.68, 12.01, 18.87], [3.68, 8.12, 19.55], [3.68, 7.9, 31.15], [1.83, 10.65, 30.08], [1.84, 7.9, 28.08], [0.0, 10.66, 27.05], [3.68, 7.81, 24.91], [1.84, 10.53, 24.07], [1.84, 7.82, 21.79], [3.68, 10.51, 21.22], [3.68, 2.4, 31.15], [1.83, 5.15, 30.08], [1.84, 2.4, 28.08], [0.0, 5.15, 27.05], [3.68, 2.49, 24.86], [1.84, 5.1, 23.81], [1.84, 2.28, 21.54], [3.68, 5.14, 20.61], [3.68, 13.41, 31.15], [1.83, 16.16, 30.08], [1.84, 13.41, 28.08], [0.0, 16.17, 27.05], [3.68, 13.43, 24.52], [1.84, 16.35, 24.2], [1.84, 13.3, 20.7], [3.68, 15.94, 21.54]], "relaxed_positions_A": [[1.84, 4.93, 7.25], [1.84, 1.08, 7.73], [0.0, 6.7, 8.33], [3.68, 3.14, 8.49], [0.0, 0.39, 9.19], [1.84, 5.12, 9.58], [1.84, 2.92, 10.5], [0.0, 7.77, 10.93], [0.0, 5.05, 11.59], [3.68, 1.44, 11.85], [1.84, 6.97, 12.52], [1.84, 3.53, 12.87], [1.84, 1.34, 13.83], [3.68, 6.16, 14.17], [3.68, 3.41, 14.86], [1.84, 8.1, 15.12], [1.84, 5.35, 15.76], [1.84, 1.94, 16.19], [-0.0, 8.05, 17.15], [3.68, 4.5, 17.5], [3.68, 1.75, 18.24], [1.84, 6.5, 18.24], [1.84, 3.72, 19.0], [1.84, 16.55, 19.54], [0.0, 13.19, 7.25], [0.0, 9.34, 7.73], [1.84, 14.96, 8.33], [1.84, 11.4, 8.49], [1.84, 8.65, 9.19], [0.0, 13.38, 9.58], [3.68, 11.18, 10.5], [1.84, 16.03, 10.93], [1.84, 13.32, 11.59], [1.84, 9.7, 11.85], [0.0, 15.24, 12.52], [0.0, 11.8, 12.87], [3.68, 9.6, 13.83], [1.84, 14.42, 14.17], [1.84, 11.68, 14.86], [3.68, 16.36, 15.13], [-0.0, 13.63, 15.77], [3.68, 10.2, 16.19], [1.84, 16.32, 17.15], [1.84, 12.78, 17.49], [1.84, 10.01, 18.23], [-0.0, 14.77, 18.28], [3.68, 12.01, 18.94], [3.68, 8.17, 19.55], [3.67, 7.91, 30.84], [1.83, 10.66, 29.77], [1.84, 7.91, 27.77], [-0.0, 10.66, 26.74], [3.68, 7.83, 24.68], [1.84, 10.55, 23.95], [1.84, 7.82, 21.72], [3.68, 10.49, 21.25], [3.67, 2.4, 30.84], [1.83, 5.15, 29.77], [1.84, 2.4, 27.77], [-0.0, 5.15, 26.74], [3.68, 2.53, 24.63], [1.84, 5.11, 23.73], [1.84, 2.28, 21.51], [3.68, 5.15, 20.63], [3.67, 13.42, 30.84], [1.83, 16.17, 29.77], [1.84, 13.42, 27.77], [-0.0, 16.17, 26.74], [3.68, 13.48, 24.33], [1.84, 16.43, 24.07], [1.84, 13.26, 20.75], [3.68, 15.92, 21.52]], "largest_force_eV_per_A": 0.036}, "run_times": ["structure search with the learned potential PET-MAD and D3 (72 atoms): 117 s on 16 vCPUs (AMD EPYC).", "r²SCAN+rVV10 relaxation of a slab in our DFT code, 3 runs (24 to 72 atoms): 30 to 142 s each on 16 vCPUs (AMD EPYC).", "r²SCAN+rVV10 single point of a slab in our DFT code, 3 runs (24 to 72 atoms): 17 to 92 s each on 16 vCPUs (AMD EPYC)."]}